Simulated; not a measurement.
{"series": "A free film of a compound in the phase monoclinic (P2₁/c) with (110) faces, 8 layers of cations thick, at its crystal's own lattice, with 1 × (O added as a peroxide) on each face of the cell", "what_changes": "the compound", "about": "These values are gathered from the members' own records, and the series may have further members that aren't given here. A pair of members is compared in the methods that have both. The methods disagree on it if two put it in opposite orders, each by more than any stated margin, and it's otherwise too close to tell if one is within that margin. Signs are counted likewise. A percentage is null where the mean size is within the margin. Agreement between methods doesn't show that they're right.", "quantities": [{"quantity": "the mean surface energy of its two faces, against free O2 at 0 K, in J/m²", "methods_and_checks": ["Single points, in VASP unless another code is named, on r²SCAN+rVV10 structures that the learned potential PET-MAD searched, at 0 K with static nuclei. One-shot HSE06 is HSE06's energy and levels on r²SCAN+rVV10's orbitals, without self-consistency. It hasn't been checked against measurements. A search with twice the effort, from another seed, found a lower form, by over 0.02 J/m², in 3 of 34 films with an ending or moved ions that keep their phase. The largest gain was 0.09 J/m², or 8% of their mean surface energy. The records give the forms so found, but a film with no such start may have missed as much."], "members": [{"member": "HfO2", "r²SCAN+rVV10": 1.923, "r²SCAN": 1.74, "PBEsol": 1.563, "LDA": 1.625, "one-shot HSE06": 1.672, "HSE06": 1.665}, {"member": "ZrO2", "r²SCAN+rVV10": 1.747, "r²SCAN": 1.577, "PBEsol": 1.418, "LDA": 1.484, "one-shot HSE06": 1.536, "HSE06": 1.53}, {"member": "Hf0.5Zr0.5O2", "r²SCAN+rVV10": 1.833, "r²SCAN": 1.657, "PBEsol": 1.489, "LDA": 1.552, "one-shot HSE06": 1.603, "HSE06": 1.596}], "agreement": {"margin": 0.02, "all methods": {"on_each_member's_sign": {"agree": 3, "disagree": 0}, "on_each_pair's_order": {"agree": 3, "disagree": 0}}, "r²SCAN against r²SCAN+rVV10": {"on_each_member's_sign": {"agree": 3, "disagree": 0}, "on_each_pair's_order": {"agree": 3, "disagree": 0}, "mean_difference": -0.176, "mean_absolute_difference_as_percent_of_the_mean_size": 9.6, "mean_absolute_difference_in_changes_between_members_as_percent_of_their_mean_size": 7.4}, "PBEsol against r²SCAN+rVV10": {"on_each_member's_sign": {"agree": 3, "disagree": 0}, "on_each_pair's_order": {"agree": 3, "disagree": 0}, "mean_difference": -0.344, "mean_absolute_difference_as_percent_of_the_mean_size": 18.8, "mean_absolute_difference_in_changes_between_members_as_percent_of_their_mean_size": 17.6}, "LDA against r²SCAN+rVV10": {"on_each_member's_sign": {"agree": 3, "disagree": 0}, "on_each_pair's_order": {"agree": 3, "disagree": 0}, "mean_difference": -0.281, "mean_absolute_difference_as_percent_of_the_mean_size": 15.3, "mean_absolute_difference_in_changes_between_members_as_percent_of_their_mean_size": 19.9}, "one-shot HSE06 against r²SCAN+rVV10": {"on_each_member's_sign": {"agree": 3, "disagree": 0}, "on_each_pair's_order": {"agree": 3, "disagree": 0}, "mean_difference": -0.231, "mean_absolute_difference_as_percent_of_the_mean_size": 12.6, "mean_absolute_difference_in_changes_between_members_as_percent_of_their_mean_size": 22.7}, "HSE06 against r²SCAN+rVV10": {"on_each_member's_sign": {"agree": 3, "disagree": 0}, "on_each_pair's_order": {"agree": 3, "disagree": 0}, "mean_difference": -0.237, "mean_absolute_difference_as_percent_of_the_mean_size": 12.9, "mean_absolute_difference_in_changes_between_members_as_percent_of_their_mean_size": 23.3}}}, {"quantity": "the film's energy over the compound's usual crystal, against free O2 at 0 K, in meV per cation", "methods_and_checks": ["Single points, in VASP unless another code is named, on r²SCAN+rVV10 structures that the learned potential PET-MAD searched, at 0 K with static nuclei. One-shot HSE06 is HSE06's energy and levels on r²SCAN+rVV10's orbitals, without self-consistency. It hasn't been checked against measurements. A search with twice the effort, from another seed, found a lower form, by over 0.02 J/m², in 3 of 34 films with an ending or moved ions that keep their phase. The largest gain was 0.09 J/m², or 8% of their mean surface energy. The records give the forms so found, but a film with no such start may have missed as much."], "members": [{"member": "HfO2", "r²SCAN+rVV10": 568.3, "r²SCAN": 514.0, "PBEsol": 461.8, "LDA": 480.1, "one-shot HSE06": 494.0, "HSE06": 491.9}, {"member": "ZrO2", "r²SCAN+rVV10": 525.2, "r²SCAN": 474.2, "PBEsol": 426.3, "LDA": 446.3, "one-shot HSE06": 461.7, "HSE06": 459.9}, {"member": "Hf0.5Zr0.5O2", "r²SCAN+rVV10": 546.7, "r²SCAN": 494.2, "PBEsol": 444.0, "LDA": 462.8, "one-shot HSE06": 477.8, "HSE06": 475.8}], "agreement": {"margin": 3.0, "all methods": {"on_each_member's_sign": {"agree": 3, "disagree": 0}, "on_each_pair's_order": {"agree": 3, "disagree": 0}}, "r²SCAN against r²SCAN+rVV10": {"on_each_member's_sign": {"agree": 3, "disagree": 0}, "on_each_pair's_order": {"agree": 3, "disagree": 0}, "mean_difference": -52.6, "mean_absolute_difference_as_percent_of_the_mean_size": 9.6, "mean_absolute_difference_in_changes_between_members_as_percent_of_their_mean_size": 7.7}, "PBEsol against r²SCAN+rVV10": {"on_each_member's_sign": {"agree": 3, "disagree": 0}, "on_each_pair's_order": {"agree": 3, "disagree": 0}, "mean_difference": -103.0, "mean_absolute_difference_as_percent_of_the_mean_size": 18.8, "mean_absolute_difference_in_changes_between_members_as_percent_of_their_mean_size": 17.6}, "LDA against r²SCAN+rVV10": {"on_each_member's_sign": {"agree": 3, "disagree": 0}, "on_each_pair's_order": {"agree": 3, "disagree": 0}, "mean_difference": -83.7, "mean_absolute_difference_as_percent_of_the_mean_size": 15.3, "mean_absolute_difference_in_changes_between_members_as_percent_of_their_mean_size": 21.6}, "one-shot HSE06 against r²SCAN+rVV10": {"on_each_member's_sign": {"agree": 3, "disagree": 0}, "on_each_pair's_order": {"agree": 3, "disagree": 0}, "mean_difference": -68.9, "mean_absolute_difference_as_percent_of_the_mean_size": 12.6, "mean_absolute_difference_in_changes_between_members_as_percent_of_their_mean_size": 25.1}, "HSE06 against r²SCAN+rVV10": {"on_each_member's_sign": {"agree": 3, "disagree": 0}, "on_each_pair's_order": {"agree": 3, "disagree": 0}, "mean_difference": -70.9, "mean_absolute_difference_as_percent_of_the_mean_size": 13.0, "mean_absolute_difference_in_changes_between_members_as_percent_of_their_mean_size": 25.8}}}, {"quantity": "the film's gap, in eV", "methods_and_checks": ["Single points, in VASP unless another code is named, on r²SCAN+rVV10 structures that the learned potential PET-MAD searched, at 0 K with static nuclei. One-shot HSE06 is HSE06's energy and levels on r²SCAN+rVV10's orbitals, without self-consistency. The crystals' ionisation energies in HSE06, one-shot or self-consistent, against 9 from photoemission on oxides and GaN: 7% off on average (our mark is 10%), and 3 are too large in size; the changes between them are 71% off (mark 50%), and 24 of 27 go the right way. This missed our marks. A search with twice the effort, from another seed, found a lower form, by over 0.02 J/m², in 3 of 34 films with an ending or moved ions that keep their phase. The largest gain was 0.09 J/m², or 8% of their mean surface energy. The records give the forms so found, but a film with no such start may have missed as much. One-shot gaps are wider than self-consistent ones by 10% in TiO2, 32% in CeO2, and within 5% of them in our other compounds that had both."], "members": [{"member": "HfO2", "r²SCAN+rVV10": 4.09, "one-shot HSE06": 5.52, "HSE06": 5.38}, {"member": "ZrO2", "r²SCAN+rVV10": 3.8, "one-shot HSE06": 5.14, "HSE06": 5.03}, {"member": "Hf0.5Zr0.5O2", "r²SCAN+rVV10": 3.72, "one-shot HSE06": 5.11, "HSE06": 5.02}], "agreement": {"margin": 0.05, "all methods": {"on_each_member's_sign": {"agree": 3, "disagree": 0}, "on_each_pair's_order": {"agree": 2, "disagree": 0, "too_close_to_tell": 1}}, "one-shot HSE06 against r²SCAN+rVV10": {"on_each_member's_sign": {"agree": 3, "disagree": 0}, "on_each_pair's_order": {"agree": 2, "disagree": 0, "too_close_to_tell": 1}, "mean_difference": 1.39, "mean_absolute_difference_as_percent_of_the_mean_size": 35.8, "mean_absolute_difference_in_changes_between_members_as_percent_of_their_mean_size": 24.3}, "HSE06 against r²SCAN+rVV10": {"on_each_member's_sign": {"agree": 3, "disagree": 0}, "on_each_pair's_order": {"agree": 2, "disagree": 0, "too_close_to_tell": 1}, "mean_difference": 1.27, "mean_absolute_difference_as_percent_of_the_mean_size": 32.9, "mean_absolute_difference_in_changes_between_members_as_percent_of_their_mean_size": 18.9}}}, {"quantity": "the crystal's ionisation energy through the film's faces, as their mean, in eV", "methods_and_checks": ["Single points, in VASP unless another code is named, on r²SCAN+rVV10 structures that the learned potential PET-MAD searched, at 0 K with static nuclei. One-shot HSE06 is HSE06's energy and levels on r²SCAN+rVV10's orbitals, without self-consistency. The crystals' ionisation energies in HSE06, one-shot or self-consistent, against 9 from photoemission on oxides and GaN: 7% off on average (our mark is 10%), and 3 are too large in size; the changes between them are 71% off (mark 50%), and 24 of 27 go the right way. This missed our marks. A search with twice the effort, from another seed, found a lower form, by over 0.02 J/m², in 3 of 34 films with an ending or moved ions that keep their phase. The largest gain was 0.09 J/m², or 8% of their mean surface energy. The records give the forms so found, but a film with no such start may have missed as much. One-shot gaps are wider than self-consistent ones by 10% in TiO2, 32% in CeO2, and within 5% of them in our other compounds that had both."], "members": [{"member": "HfO2", "r²SCAN+rVV10": 6.62, "one-shot HSE06": 7.36, "HSE06": 7.31}, {"member": "ZrO2", "r²SCAN+rVV10": 6.57, "one-shot HSE06": 7.3, "HSE06": 7.25}, {"member": "Hf0.5Zr0.5O2", "r²SCAN+rVV10": 6.59, "one-shot HSE06": 7.33, "HSE06": 7.27}], "agreement": {"margin": 0.05, "all methods": {"on_each_member's_sign": {"agree": 3, "disagree": 0}, "on_each_pair's_order": {"agree": 0, "disagree": 0, "too_close_to_tell": 3}}, "one-shot HSE06 against r²SCAN+rVV10": {"on_each_member's_sign": {"agree": 3, "disagree": 0}, "on_each_pair's_order": {"agree": 0, "disagree": 0, "too_close_to_tell": 3}, "mean_difference": 0.737, "mean_absolute_difference_as_percent_of_the_mean_size": 11.2, "mean_absolute_difference_in_changes_between_members_as_percent_of_their_mean_size": null}, "HSE06 against r²SCAN+rVV10": {"on_each_member's_sign": {"agree": 3, "disagree": 0}, "on_each_pair's_order": {"agree": 0, "disagree": 0, "too_close_to_tell": 3}, "mean_difference": 0.683, "mean_absolute_difference_as_percent_of_the_mean_size": 10.4, "mean_absolute_difference_in_changes_between_members_as_percent_of_their_mean_size": null}}}, {"quantity": "the energy of the change from the bare film, against free O2 at 0 K, in eV for each (O added as a peroxide)", "methods_and_checks": ["Single points, in VASP unless another code is named, on r²SCAN+rVV10 structures that the learned potential PET-MAD searched, at 0 K with static nuclei. One-shot HSE06 is HSE06's energy and levels on r²SCAN+rVV10's orbitals, without self-consistency. It hasn't been checked against measurements. A search with twice the effort, from another seed, found a lower form, by over 0.02 J/m², in 3 of 34 films with an ending or moved ions that keep their phase. The largest gain was 0.09 J/m², or 8% of their mean surface energy. The records give the forms so found, but a film with no such start may have missed as much."], "members": [{"member": "HfO2", "r²SCAN+rVV10": 0.054, "r²SCAN": 0.182, "PBEsol": 0.078, "LDA": -0.223, "one-shot HSE06": 0.37, "HSE06": 0.366}, {"member": "ZrO2", "r²SCAN+rVV10": 0.085, "r²SCAN": 0.205, "PBEsol": 0.108, "LDA": -0.19, "one-shot HSE06": 0.392, "HSE06": 0.382}, {"member": "Hf0.5Zr0.5O2", "r²SCAN+rVV10": 0.069, "r²SCAN": 0.194, "PBEsol": 0.093, "LDA": -0.208, "one-shot HSE06": 0.381, "HSE06": 0.374}], "agreement": {"margin": 0.03, "all methods": {"on_each_member's_sign": {"agree": 0, "disagree": 3}, "on_each_pair's_order": {"agree": 0, "disagree": 0, "too_close_to_tell": 3}}, "r²SCAN against r²SCAN+rVV10": {"on_each_member's_sign": {"agree": 3, "disagree": 0}, "on_each_pair's_order": {"agree": 0, "disagree": 0, "too_close_to_tell": 3}, "mean_difference": 0.124, "mean_absolute_difference_as_percent_of_the_mean_size": 179.3, "mean_absolute_difference_in_changes_between_members_as_percent_of_their_mean_size": null}, "PBEsol against r²SCAN+rVV10": {"on_each_member's_sign": {"agree": 3, "disagree": 0}, "on_each_pair's_order": {"agree": 0, "disagree": 0, "too_close_to_tell": 3}, "mean_difference": 0.0237, "mean_absolute_difference_as_percent_of_the_mean_size": 34.1, "mean_absolute_difference_in_changes_between_members_as_percent_of_their_mean_size": null}, "LDA against r²SCAN+rVV10": {"on_each_member's_sign": {"agree": 0, "disagree": 3}, "on_each_pair's_order": {"agree": 1, "disagree": 0, "too_close_to_tell": 2}, "mean_difference": -0.276, "mean_absolute_difference_as_percent_of_the_mean_size": 398.6, "mean_absolute_difference_in_changes_between_members_as_percent_of_their_mean_size": null}, "one-shot HSE06 against r²SCAN+rVV10": {"on_each_member's_sign": {"agree": 3, "disagree": 0}, "on_each_pair's_order": {"agree": 0, "disagree": 0, "too_close_to_tell": 3}, "mean_difference": 0.312, "mean_absolute_difference_as_percent_of_the_mean_size": 449.5, "mean_absolute_difference_in_changes_between_members_as_percent_of_their_mean_size": null}, "HSE06 against r²SCAN+rVV10": {"on_each_member's_sign": {"agree": 3, "disagree": 0}, "on_each_pair's_order": {"agree": 0, "disagree": 0, "too_close_to_tell": 3}, "mean_difference": 0.305, "mean_absolute_difference_as_percent_of_the_mean_size": 439.4, "mean_absolute_difference_in_changes_between_members_as_percent_of_their_mean_size": null}}}, {"quantity": "the mean surface stress, in N/m", "methods_and_checks": ["Single points, in VASP unless another code is named, on r²SCAN+rVV10 structures that the learned potential PET-MAD searched, at 0 K with static nuclei. One-shot HSE06 is HSE06's energy and levels on r²SCAN+rVV10's orbitals, without self-consistency. It hasn't been checked against measurements. A search with twice the effort, from another seed, found a lower form, by over 0.02 J/m², in 3 of 34 films with an ending or moved ions that keep their phase. The largest gain was 0.09 J/m², or 8% of their mean surface energy. The records give the forms so found, but a film with no such start may have missed as much."], "members": [{"member": "HfO2", "r²SCAN+rVV10": 0.88}, {"member": "ZrO2", "r²SCAN+rVV10": 0.62}, {"member": "Hf0.5Zr0.5O2", "r²SCAN+rVV10": 0.73}]}]}